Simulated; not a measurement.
{"material": "amorphous Zr₀.₆Al₀.₄O₁.₈ on 4H-SiC", "family": "amorphous insulators on GaN and silicon carbide", "design": {"channel": "4H-SiC", "host": "Zr", "guest": "Al", "share": 0.4, "nitrogen": 0}, "what": "one periodic stack of amorphous Zr₀.₆Al₀.₄O₁.₈ and 4H-SiC(0001), with two interfaces", "formula": "Al14Zr21C120H24O75Si120", "method": "Quenched from the melt with the learned potential PET-MAD, and partly relaxed in r²SCAN with the channel's inner planes held. The barriers use this stack's line-up, HSE06 edges for the channel, and dielectric-dependent PBE0 edges for the vibrating glass. The channel is two mirrored halves, whose backs are capped with hydrogen and face each other across a gap.", "check_against_measurements": {"summary": "Barriers for holes were compared with 18 photoemission values from three groups, mostly of simple oxides on GaN. A change of insulator within one group's values was 0.63 eV off, against 1.03 eV for predicting no change, but among the metal oxides alone it was hardly better than predicting no change. Barriers for electrons failed the same check (1.6 eV off, no better than no change), and oxynitrides, the interface's own dipole and the other properties are unchecked.", "properties": {"barrier for holes": {"bar": "missed, with an error in a change of 0.63 eV, where 0.5 was allowed and predicting no change gives 1.03", "least_change_taken_as_resolved": "0.65 eV"}}, "failed": {"barrier for electrons": "an error in a change of 1.63 eV, against a bar of 0.50 and 1.60 for predicting no change"}}, "known_limit": "Against 12 measured cases on GaN and SiC, ten of this method's conduction edges were within about 0.8 eV, as often high as low. MgO's was about 3 eV too low, and that of an oxide of Al and Ti 1.5 eV too high. So a change in the barrier for electrons between insulators was no better than predicting none.", "caveats": ["By our own rule, a cell is partly crystallised if its cations' strongest Bragg peak is over half a perfect crystal's. Glassy ones have 0.15 to 0.4 of it, and some lie between.", "The hybrid's gaps of these glasses can miss those of real films by about 2 eV either way. Silica's is 9.9 eV against a measured 8.9 (Afanas'ev and Stesmans, 2000), and MgO's barriers on GaN are 2.3 eV for holes and 0.1 for electrons, against a measured 1.2 and 2.8 (Supardan and colleagues, 2019)."], "quench_ps": 13.8, "partly_crystallised": false, "strongest_bragg_peak_of_the_cations": 0.315, "barriers_ev": {"electrons": 0.539, "holes": 2.403}, "r2scan_gap_at_one_k_point_ev": 2.761, "largest_force_left_ev_angstrom": 0.151, "structure_from_learned_potential": {"lattice_angstrom": [[9.228, 5.328, 0.0], [-9.228, 5.328, 0.0], [0.0, 0.0, 43.782]], "sites_fractional": [["Si", 0.9956, 0.4988, 0.6248], ["Si", 0.1676, 0.834, 0.6264], ["Si", 0.0047, 0.0025, 0.627], ["Si", 0.1674, 0.3328, 0.6252], ["Si", 0.3296, 0.6622, 0.6265], ["Si", 0.3403, 0.1666, 0.6264], ["Si", 0.4945, 0.4989, 0.6277], ["Si", 0.6676, 0.8283, 0.6243], ["Si", 0.503, 0.9987, 0.6265], ["Si", 0.6702, 0.3339, 0.6236], ["Si", 0.8304, 0.6614, 0.6271], ["Si", 0.8335, 0.1624, 0.6267], ["C", 0.1657, 0.6662, 0.612], ["C", 0.3359, 0.9985, 0.612], ["C", 0.1718, 0.1673, 0.612], ["C", 0.3311, 0.4995, 0.611], ["C", 0.4981, 0.8302, 0.6123], ["C", 0.5016, 0.3345, 0.6121], ["C", 0.6647, 0.6612, 0.6118], ["C", 0.8358, 0.9987, 0.6118], ["C", 0.6679, 0.1639, 0.6115], ["C", 0.8332, 0.4998, 0.6098], ["C", 0.9994, 0.8324, 0.613], ["C", 0.9983, 0.3309, 0.6121], ["Si", 0.1666, 0.6667, 0.5686], ["Si", 0.3338, 0.9997, 0.5686], ["Si", 0.1678, 0.1668, 0.5687], ["Si", 0.3331, 0.5002, 0.5684], ["Si", 0.499, 0.8326, 0.5687], ["Si", 0.4999, 0.3339, 0.5687], ["Si", 0.6662, 0.6651, 0.5687], ["Si", 0.8342, 0.0, 0.5686], ["Si", 0.6669, 0.1658, 0.5683], ["Si", 0.8333, 0.5003, 0.5677], ["Si", 0.9995, 0.8331, 0.5691], ["Si", 0.9993, 0.3327, 0.5686], ["C", 0.1667, 0.5, 0.5542], ["C", 0.3333, 0.8333, 0.5542], ["C", 0.1667, 1.0, 0.5542], ["C", 0.3333, 0.3333, 0.5542], ["C", 0.5, 0.6667, 0.5542], ["C", 0.5, 0.1667, 0.5542], ["C", 0.6667, 0.5, 0.5542], ["C", 0.8333, 0.8333, 0.5542], ["C", 0.6667, 1.0, 0.5542], ["C", 0.8333, 0.3333, 0.5542], ["C", 0.0, 0.6667, 0.5542], ["C", 0.0, 0.1667, 0.5542], ["Si", 0.1667, 0.5, 0.5109], ["Si", 0.3333, 0.8333, 0.5109], ["Si", 0.1667, 1.0, 0.5109], ["Si", 0.3333, 0.3333, 0.5109], ["Si", 0.5, 0.6667, 0.5109], ["Si", 0.5, 0.1667, 0.5109], ["Si", 0.6667, 0.5, 0.5109], ["Si", 0.8333, 0.8333, 0.5109], ["Si", 0.6667, 1.0, 0.5109], ["Si", 0.8333, 0.3333, 0.5109], ["Si", 0.0, 0.6667, 0.5109], ["Si", 0.0, 0.1667, 0.5109], ["C", 0.1667, 0.6667, 0.4965], ["C", 0.3333, 0.0, 0.4965], ["C", 0.1667, 0.1667, 0.4965], ["C", 0.3333, 0.5, 0.4965], ["C", 0.5, 0.8333, 0.4965], ["C", 0.5, 0.3333, 0.4965], ["C", 0.6667, 0.6667, 0.4965], ["C", 0.8333, 0.0, 0.4965], ["C", 0.6667, 0.1667, 0.4965], ["C", 0.8333, 0.5, 0.4965], ["C", 0.0, 0.8333, 0.4965], ["C", 0.0, 0.3333, 0.4965], ["Si", 0.1667, 0.6667, 0.4534], ["Si", 0.3333, 0.0, 0.4534], ["Si", 0.1667, 0.1667, 0.4534], ["Si", 0.3333, 0.5, 0.4534], ["Si", 0.5, 0.8333, 0.4534], ["Si", 0.5, 0.3333, 0.4534], ["Si", 0.6667, 0.6667, 0.4534], ["Si", 0.8333, 0.0, 0.4534], ["Si", 0.6667, 0.1667, 0.4534], ["Si", 0.8333, 0.5, 0.4534], ["Si", 0.0, 0.8333, 0.4534], ["Si", 0.0, 0.3333, 0.4534], ["C", 1.0, 0.5, 0.4391], ["C", 0.1667, 0.8333, 0.4391], ["C", 0.0, 0.0, 0.4391], ["C", 0.1667, 0.3333, 0.4391], ["C", 0.3333, 0.6667, 0.4391], ["C", 0.3333, 0.1667, 0.4391], ["C", 0.5, 0.5, 0.4391], ["C", 0.6667, 0.8333, 0.4391], ["C", 0.5, 1.0, 0.4391], ["C", 0.6667, 0.3333, 0.4391], ["C", 0.8333, 0.6667, 0.4391], ["C", 0.8333, 0.1667, 0.4391], ["Si", 1.0, 0.5, 0.3959], ["Si", 0.1667, 0.8333, 0.3959], ["Si", 0.0, 0.0, 0.3959], ["Si", 0.1667, 0.3333, 0.3959], ["Si", 0.3333, 0.6667, 0.3959], ["Si", 0.3333, 0.1667, 0.3959], ["Si", 0.5, 0.5, 0.3959], ["Si", 0.6667, 0.8333, 0.3959], ["Si", 0.5, 1.0, 0.3959], ["Si", 0.6667, 0.3333, 0.3959], ["Si", 0.8333, 0.6667, 0.3959], ["Si", 0.8333, 0.1667, 0.3959], ["C", 0.1667, 0.6667, 0.3815], ["C", 0.3333, 0.0, 0.3815], ["C", 0.1667, 0.1667, 0.3815], ["C", 0.3333, 0.5, 0.3815], ["C", 0.5, 0.8333, 0.3815], ["C", 0.5, 0.3333, 0.3815], ["C", 0.6667, 0.6667, 0.3815], ["C", 0.8333, 0.0, 0.3815], ["C", 0.6667, 0.1667, 0.3815], ["C", 0.8333, 0.5, 0.3815], ["C", 0.0, 0.8333, 0.3815], ["C", 0.0, 0.3333, 0.3815], ["H", 0.1667, 0.6667, 0.357], ["H", 0.3333, 0.0, 0.357], ["H", 0.1667, 0.1667, 0.357], ["H", 0.3333, 0.5, 0.357], ["H", 0.5, 0.8333, 0.357], ["H", 0.5, 0.3333, 0.357], ["H", 0.6667, 0.6667, 0.357], ["H", 0.8333, 0.0, 0.357], ["H", 0.6667, 0.1667, 0.357], ["H", 0.8333, 0.5, 0.357], ["H", 0.0, 0.8333, 0.357], ["H", 0.0, 0.3333, 0.357], ["Si", 0.995, 0.4994, 0.0007], ["Si", 0.1639, 0.84, 0.998], ["Si", 0.9973, 0.0032, 0.999], ["Si", 0.1673, 0.3451, 0.9978], ["Si", 0.337, 0.6758, 0.0001], ["Si", 0.3343, 0.1716, 0.9981], ["Si", 0.5044, 0.5091, 0.9983], ["Si", 0.6664, 0.8395, 0.0004], ["Si", 0.5012, 0.0079, 0.0009], ["Si", 0.6673, 0.3343, 0.9988], ["Si", 0.8349, 0.672, 0.9993], ["Si", 0.8352, 0.17, 0.0008], ["C", 0.1656, 0.6706, 0.0127], ["C", 0.3319, 0.0033, 0.0136], ["C", 0.1669, 0.174, 0.0119], ["C", 0.3365, 0.5073, 0.0133], ["C", 0.5006, 0.8401, 0.0147], ["C", 0.5015, 0.3386, 0.0126], ["C", 0.6698, 0.6732, 0.0139], ["C", 0.8329, 0.0028, 0.0148], ["C", 0.6672, 0.1709, 0.015], ["C", 0.8308, 0.5033, 0.0137], ["C", 0.9997, 0.8366, 0.0141], ["C", 0.0009, 0.3373, 0.0149], ["Si", 0.1665, 0.6676, 0.0569], ["Si", 0.3326, 0.0004, 0.0571], ["Si", 0.1668, 0.1683, 0.0563], ["Si", 0.3339, 0.5009, 0.0569], ["Si", 0.5001, 0.8344, 0.0578], ["Si", 0.5002, 0.3342, 0.0565], ["Si", 0.6676, 0.6678, 0.0572], ["Si", 0.8334, 0.0002, 0.0575], ["Si", 0.6666, 0.1675, 0.0577], ["Si", 0.8325, 0.5004, 0.0573], ["Si", 0.9999, 0.8337, 0.0572], ["Si", 0.0006, 0.3339, 0.0576], ["C", 0.1667, 0.5, 0.0718], ["C", 0.3333, 0.8333, 0.0718], ["C", 0.1667, 1.0, 0.0718], ["C", 0.3333, 0.3333, 0.0718], ["C", 0.5, 0.6667, 0.0718], ["C", 0.5, 0.1667, 0.0718], ["C", 0.6667, 0.5, 0.0718], ["C", 0.8333, 0.8333, 0.0718], ["C", 0.6667, 1.0, 0.0718], ["C", 0.8333, 0.3333, 0.0718], ["C", 0.0, 0.6667, 0.0718], ["C", 0.0, 0.1667, 0.0718], ["Si", 0.1667, 0.5, 0.115], ["Si", 0.3333, 0.8333, 0.115], ["Si", 0.1667, 1.0, 0.115], ["Si", 0.3333, 0.3333, 0.115], ["Si", 0.5, 0.6667, 0.115], ["Si", 0.5, 0.1667, 0.115], ["Si", 0.6667, 0.5, 0.115], ["Si", 0.8333, 0.8333, 0.115], ["Si", 0.6667, 1.0, 0.115], ["Si", 0.8333, 0.3333, 0.115], ["Si", 0.0, 0.6667, 0.115], ["Si", 0.0, 0.1667, 0.115], ["C", 0.1667, 0.6667, 0.1294], ["C", 0.3333, 0.0, 0.1294], ["C", 0.1667, 0.1667, 0.1294], ["C", 0.3333, 0.5, 0.1294], ["C", 0.5, 0.8333, 0.1294], ["C", 0.5, 0.3333, 0.1294], ["C", 0.6667, 0.6667, 0.1294], ["C", 0.8333, 0.0, 0.1294], ["C", 0.6667, 0.1667, 0.1294], ["C", 0.8333, 0.5, 0.1294], ["C", 0.0, 0.8333, 0.1294], ["C", 0.0, 0.3333, 0.1294], ["Si", 0.1667, 0.6667, 0.1725], ["Si", 0.3333, 0.0, 0.1725], ["Si", 0.1667, 0.1667, 0.1725], ["Si", 0.3333, 0.5, 0.1725], ["Si", 0.5, 0.8333, 0.1725], ["Si", 0.5, 0.3333, 0.1725], ["Si", 0.6667, 0.6667, 0.1725], ["Si", 0.8333, 0.0, 0.1725], ["Si", 0.6667, 0.1667, 0.1725], ["Si", 0.8333, 0.5, 0.1725], ["Si", 0.0, 0.8333, 0.1725], ["Si", 0.0, 0.3333, 0.1725], ["C", 1.0, 0.5, 0.1868], ["C", 0.1667, 0.8333, 0.1868], ["C", 0.0, 0.0, 0.1868], ["C", 0.1667, 0.3333, 0.1868], ["C", 0.3333, 0.6667, 0.1868], ["C", 0.3333, 0.1667, 0.1868], ["C", 0.5, 0.5, 0.1868], ["C", 0.6667, 0.8333, 0.1868], ["C", 0.5, 1.0, 0.1868], ["C", 0.6667, 0.3333, 0.1868], ["C", 0.8333, 0.6667, 0.1868], ["C", 0.8333, 0.1667, 0.1868], ["Si", 1.0, 0.5, 0.23], ["Si", 0.1667, 0.8333, 0.23], ["Si", 0.0, 0.0, 0.23], ["Si", 0.1667, 0.3333, 0.23], ["Si", 0.3333, 0.6667, 0.23], ["Si", 0.3333, 0.1667, 0.23], ["Si", 0.5, 0.5, 0.23], ["Si", 0.6667, 0.8333, 0.23], ["Si", 0.5, 1.0, 0.23], ["Si", 0.6667, 0.3333, 0.23], ["Si", 0.8333, 0.6667, 0.23], ["Si", 0.8333, 0.1667, 0.23], ["C", 0.1667, 0.6667, 0.2444], ["C", 0.3333, 0.0, 0.2444], ["C", 0.1667, 0.1667, 0.2444], ["C", 0.3333, 0.5, 0.2444], ["C", 0.5, 0.8333, 0.2444], ["C", 0.5, 0.3333, 0.2444], ["C", 0.6667, 0.6667, 0.2444], ["C", 0.8333, 0.0, 0.2444], ["C", 0.6667, 0.1667, 0.2444], ["C", 0.8333, 0.5, 0.2444], ["C", 0.0, 0.8333, 0.2444], ["C", 0.0, 0.3333, 0.2444], ["H", 0.1667, 0.6667, 0.2689], ["H", 0.3333, 0.0, 0.2689], ["H", 0.1667, 0.1667, 0.2689], ["H", 0.3333, 0.5, 0.2689], ["H", 0.5, 0.8333, 0.2689], ["H", 0.5, 0.3333, 0.2689], ["H", 0.6667, 0.6667, 0.2689], ["H", 0.8333, 0.0, 0.2689], ["H", 0.6667, 0.1667, 0.2689], ["H", 0.8333, 0.5, 0.2689], ["H", 0.0, 0.8333, 0.2689], ["H", 0.0, 0.3333, 0.2689], ["Zr", 0.3393, 0.0393, 0.9264], ["O", 0.7801, 0.2908, 0.9118], ["O", 0.6844, 0.3372, 0.661], ["O", 0.1758, 0.8379, 0.6643], ["Zr", 0.0181, 0.9324, 0.8707], ["O", 0.4624, 0.4943, 0.6639], ["O", 0.0451, 0.8724, 0.7189], ["O", 0.6192, 0.2846, 0.8444], ["Zr", 0.8209, 0.49, 0.9275], ["Zr", 0.5482, 0.1889, 0.6952], ["Zr", 0.5353, 0.9061, 0.8785], ["O", 0.6408, 0.5069, 0.91], ["O", 0.3859, 0.1353, 0.7246], ["Al", 0.1955, 0.0511, 0.7946], ["Al", 0.3136, 0.4881, 0.6856], ["O", 0.1704, 0.9975, 0.8329], ["O", 0.3819, 0.5006, 0.7234], ["O", 0.1323, 0.4634, 0.7075], ["Zr", 0.1512, 0.6718, 0.6931], ["O", 0.1683, 0.548, 0.8352], ["O", 0.6854, 0.3897, 0.7144], ["O", 0.6448, 0.834, 0.9628], ["O", 0.8721, 0.8112, 0.9079], ["O", 0.2413, 0.7768, 0.7985], ["Al", 0.0957, 0.5807, 0.8008], ["O", 0.6963, 0.1018, 0.8588], ["O", 0.0328, 0.6168, 0.9152], ["O", 0.5261, 0.7368, 0.9087], ["O", 0.0412, 0.891, 0.7816], ["O", 0.4685, 0.1879, 0.898], ["O", 0.6813, 0.3218, 0.9611], ["O", 0.1889, 0.5323, 0.7689], ["Zr", 0.165, 0.5422, 0.9367], ["O", 0.1675, 0.3387, 0.6629], ["O", 0.5236, 0.5354, 0.9616], ["O", 0.2468, 0.1969, 0.7698], ["O", 0.6656, 0.8247, 0.6611], ["O", 0.5096, 0.412, 0.7645], ["O", 0.9296, 0.2662, 0.74], ["Zr", 0.738, 0.4715, 0.7584], ["Zr", 0.5744, 0.1217, 0.8147], ["Al", 0.5477, 0.6351, 0.7376], ["Al", 0.5029, 0.8543, 0.9401], ["O", 0.7188, 0.6579, 0.7301], ["O", 0.8349, 0.1514, 0.6647], ["O", 0.1671, 0.4936, 0.8928], ["Zr", 0.1689, 0.3654, 0.856], ["O", 0.3434, 0.163, 0.9613], ["O", 0.3455, 0.6978, 0.9615], ["O", 0.1532, 0.8521, 0.9602], ["Zr", 0.5253, 0.3803, 0.8736], ["O", 0.9569, 0.5599, 0.7167], ["O", 0.4273, 0.959, 0.844], ["Al", 0.6989, 0.1613, 0.9415], ["O", 0.5224, 0.009, 0.6647], ["O", 0.15, 0.1904, 0.7144], ["O", 0.5738, 0.5306, 0.8388], ["Zr", 0.0399, 0.5803, 0.8685], ["O", 0.2772, 0.7774, 0.7276], ["Al", 0.0276, 0.4598, 0.7423], ["Zr", 0.6509, 0.9407, 0.6936], ["O", 0.5451, 0.7966, 0.7267], ["O", 0.7895, 0.6602, 0.7842], ["O", 0.1302, 0.8, 0.8661], ["O", 0.1413, 0.9895, 0.9099], ["O", 0.7952, 0.1558, 0.804], ["O", 0.31, 0.6448, 0.665], ["Zr", 0.1814, 0.0416, 0.696], ["O", 0.8243, 0.4861, 0.8774], ["O", 0.9371, 0.4935, 0.7733], ["O", 0.3596, 0.1571, 0.664], ["O", 0.981, 0.5064, 0.662], ["O", 0.841, 0.676, 0.9599], ["Zr", 0.647, 0.7089, 0.8176], ["O", 0.8227, 0.6387, 0.6637], ["O", 0.3733, 0.8682, 0.9119], ["O", 0.3778, 0.0841, 0.7933], ["Al", 0.9392, 0.7507, 0.809], ["O", 0.0286, 0.0257, 0.664], ["Zr", 0.7539, 0.075, 0.7604], ["O", 0.5433, 0.9635, 0.7784], ["Al", 0.8212, 0.4964, 0.6846], ["O", 0.8405, 0.0037, 0.7189], ["O", 0.9834, 0.4934, 0.9631], ["O", 0.0011, 0.119, 0.8547], ["Al", 0.8632, 0.1507, 0.8408], ["O", 0.7846, 0.9166, 0.7762], ["Al", 0.0071, 0.8672, 0.9395], ["Zr", 0.0007, 0.2236, 0.6985], ["O", 0.3259, 0.3447, 0.8744], ["O", 0.9359, 0.3306, 0.855], ["Al", 0.4358, 0.216, 0.7628], ["O", 0.5114, 0.0142, 0.9622], ["O", 0.9857, 0.6292, 0.8233], ["O", 0.6285, 0.26, 0.7731], ["O", 0.6428, 0.0987, 0.7196], ["Al", 0.7608, 0.2935, 0.8713], ["Zr", 0.6573, 0.6858, 0.9307], ["Zr", 0.8835, 0.8445, 0.7465], ["O", 0.8624, 0.808, 0.8375], ["Al", 0.2464, 0.8767, 0.8339], ["O", 0.6465, 0.0085, 0.9167], ["Zr", 0.3103, 0.4122, 0.7726], ["Zr", 0.3784, 0.7721, 0.765], ["O", 0.5922, 0.8186, 0.8436], ["O", 0.8331, 0.1683, 0.9643], ["O", 0.2397, 0.3639, 0.8139], ["O", 0.4864, 0.6449, 0.7775], ["O", 0.9818, 0.9848, 0.9625], ["O", 0.169, 0.385, 0.9612]]}, "structure_after_r2scan": {"lattice_angstrom": [[9.228, 5.328, 0.0], [-9.228, 5.328, 0.0], [0.0, 0.0, 43.782]], "sites_fractional": [["Si", 0.9957, 0.4977, 0.6249], ["Si", 0.1676, 0.8335, 0.6265], ["Si", 0.0045, 0.002, 0.6272], ["Si", 0.1675, 0.332, 0.6252], ["Si", 0.3303, 0.6615, 0.6264], ["Si", 0.3404, 0.166, 0.6264], ["Si", 0.4947, 0.498, 0.6277], ["Si", 0.6679, 0.8274, 0.6246], ["Si", 0.5032, 0.9982, 0.6264], ["Si", 0.6704, 0.3335, 0.6238], ["Si", 0.8308, 0.6609, 0.6276], ["Si", 0.8332, 0.1619, 0.6268], ["C", 0.1661, 0.6656, 0.6123], ["C", 0.3358, 0.9978, 0.6121], ["C", 0.1717, 0.1667, 0.6121], ["C", 0.3314, 0.4988, 0.611], ["C", 0.4988, 0.8297, 0.6125], ["C", 0.5019, 0.334, 0.6122], ["C", 0.6652, 0.6609, 0.612], ["C", 0.8356, 0.998, 0.612], ["C", 0.668, 0.1639, 0.6116], ["C", 0.8335, 0.4993, 0.6101], ["C", 0.9994, 0.8319, 0.6133], ["C", 0.9986, 0.3303, 0.6123], ["Si", 0.1666, 0.6666, 0.5687], ["Si", 0.3338, 0.9995, 0.5687], ["Si", 0.1679, 0.1666, 0.5687], ["Si", 0.3331, 0.5, 0.5683], ["Si", 0.4991, 0.8324, 0.5687], ["Si", 0.5, 0.3339, 0.5687], ["Si", 0.6663, 0.6649, 0.5688], ["Si", 0.8342, 0.9998, 0.5687], ["Si", 0.667, 0.1658, 0.5684], ["Si", 0.8332, 0.5002, 0.5679], ["Si", 0.9994, 0.8329, 0.5693], ["Si", 0.9993, 0.3325, 0.5686], ["C", 0.1667, 0.5, 0.5542], ["C", 0.3333, 0.8333, 0.5542], ["C", 0.1667, 1.0, 0.5542], ["C", 0.3333, 0.3333, 0.5542], ["C", 0.5, 0.6667, 0.5542], ["C", 0.5, 0.1667, 0.5542], ["C", 0.6667, 0.5, 0.5542], ["C", 0.8333, 0.8333, 0.5542], ["C", 0.6667, 1.0, 0.5542], ["C", 0.8333, 0.3333, 0.5542], ["C", 0.0, 0.6667, 0.5542], ["C", 0.0, 0.1667, 0.5542], ["Si", 0.1667, 0.5, 0.5109], ["Si", 0.3333, 0.8333, 0.5109], ["Si", 0.1667, 1.0, 0.5109], ["Si", 0.3333, 0.3333, 0.5109], ["Si", 0.5, 0.6667, 0.5109], ["Si", 0.5, 0.1667, 0.5109], ["Si", 0.6667, 0.5, 0.5109], ["Si", 0.8333, 0.8333, 0.5109], ["Si", 0.6667, 1.0, 0.5109], ["Si", 0.8333, 0.3333, 0.5109], ["Si", 0.0, 0.6667, 0.5109], ["Si", 0.0, 0.1667, 0.5109], ["C", 0.1667, 0.6667, 0.4965], ["C", 0.3333, 0.0, 0.4965], ["C", 0.1667, 0.1667, 0.4965], ["C", 0.3333, 0.5, 0.4965], ["C", 0.5, 0.8333, 0.4965], ["C", 0.5, 0.3333, 0.4965], ["C", 0.6667, 0.6667, 0.4965], ["C", 0.8333, 0.0, 0.4965], ["C", 0.6667, 0.1667, 0.4965], ["C", 0.8333, 0.5, 0.4965], ["C", 0.0, 0.8333, 0.4965], ["C", 0.0, 0.3333, 0.4965], ["Si", 0.1667, 0.6667, 0.4534], ["Si", 0.3333, 0.0, 0.4534], ["Si", 0.1667, 0.1667, 0.4534], ["Si", 0.3333, 0.5, 0.4534], ["Si", 0.5, 0.8333, 0.4534], ["Si", 0.5, 0.3333, 0.4534], ["Si", 0.6667, 0.6667, 0.4534], ["Si", 0.8333, 0.0, 0.4534], ["Si", 0.6667, 0.1667, 0.4534], ["Si", 0.8333, 0.5, 0.4534], ["Si", 0.0, 0.8333, 0.4534], ["Si", 0.0, 0.3333, 0.4534], ["C", 1.0, 0.5, 0.4391], ["C", 0.1667, 0.8333, 0.4391], ["C", 0.0, 0.0, 0.4391], ["C", 0.1667, 0.3333, 0.4391], ["C", 0.3333, 0.6667, 0.4391], ["C", 0.3333, 0.1667, 0.4391], ["C", 0.5, 0.5, 0.4391], ["C", 0.6667, 0.8333, 0.4391], ["C", 0.5, 1.0, 0.4391], ["C", 0.6667, 0.3333, 0.4391], ["C", 0.8333, 0.6667, 0.4391], ["C", 0.8333, 0.1667, 0.4391], ["Si", 1.0, 0.5, 0.3959], ["Si", 0.1667, 0.8333, 0.3959], ["Si", 0.0, 0.0, 0.3959], ["Si", 0.1667, 0.3333, 0.3959], ["Si", 0.3333, 0.6667, 0.3959], ["Si", 0.3333, 0.1667, 0.3959], ["Si", 0.5, 0.5, 0.3959], ["Si", 0.6667, 0.8333, 0.3959], ["Si", 0.5, 1.0, 0.3959], ["Si", 0.6667, 0.3333, 0.3959], ["Si", 0.8333, 0.6667, 0.3959], ["Si", 0.8333, 0.1667, 0.3959], ["C", 0.1667, 0.6667, 0.3815], ["C", 0.3333, 0.0, 0.3815], ["C", 0.1667, 0.1667, 0.3815], ["C", 0.3333, 0.5, 0.3815], ["C", 0.5, 0.8333, 0.3815], ["C", 0.5, 0.3333, 0.3815], ["C", 0.6667, 0.6667, 0.3815], ["C", 0.8333, 0.0, 0.3815], ["C", 0.6667, 0.1667, 0.3815], ["C", 0.8333, 0.5, 0.3815], ["C", 0.0, 0.8333, 0.3815], ["C", 0.0, 0.3333, 0.3815], ["H", 0.1667, 0.6667, 0.357], ["H", 0.3333, 0.0, 0.357], ["H", 0.1667, 0.1667, 0.357], ["H", 0.3333, 0.5, 0.357], ["H", 0.5, 0.8333, 0.357], ["H", 0.5, 0.3333, 0.357], ["H", 0.6667, 0.6667, 0.357], ["H", 0.8333, 0.0, 0.357], ["H", 0.6667, 0.1667, 0.357], ["H", 0.8333, 0.5, 0.357], ["H", 0.0, 0.8333, 0.357], ["H", 0.0, 0.3333, 0.357], ["Si", 0.9947, 0.4968, 0.0009], ["Si", 0.1625, 0.8361, 0.9987], ["Si", 0.9958, 0.9998, 0.9992], ["Si", 0.1662, 0.3417, 0.9982], ["Si", 0.3352, 0.6718, 0.0007], ["Si", 0.3331, 0.1677, 0.9983], ["Si", 0.5029, 0.5052, 0.9988], ["Si", 0.6653, 0.836, 0.0007], ["Si", 0.5001, 0.0041, 0.0014], ["Si", 0.6666, 0.3312, 0.9992], ["Si", 0.8339, 0.6687, 0.9997], ["Si", 0.8338, 0.1667, 0.0009], ["C", 0.1646, 0.6679, 0.013], ["C", 0.3311, 0.0002, 0.0138], ["C", 0.1659, 0.1708, 0.0118], ["C", 0.3354, 0.5041, 0.0136], ["C", 0.4995, 0.8369, 0.0149], ["C", 0.5003, 0.3353, 0.0127], ["C", 0.6687, 0.6701, 0.0141], ["C", 0.832, 0.0002, 0.0148], ["C", 0.6661, 0.1678, 0.0151], ["C", 0.8304, 0.5007, 0.0139], ["C", 0.9987, 0.834, 0.0144], ["C", 0.9995, 0.3342, 0.0149], ["Si", 0.1662, 0.667, 0.057], ["Si", 0.3325, 0.9997, 0.0572], ["Si", 0.1665, 0.1678, 0.0563], ["Si", 0.3336, 0.5003, 0.057], ["Si", 0.4999, 0.8339, 0.0579], ["Si", 0.5, 0.3335, 0.0566], ["Si", 0.6675, 0.6674, 0.0573], ["Si", 0.8331, 0.9997, 0.0575], ["Si", 0.6664, 0.1669, 0.0578], ["Si", 0.8323, 0.4999, 0.0573], ["Si", 0.9996, 0.8331, 0.0573], ["Si", 0.0002, 0.3332, 0.0575], ["C", 0.1667, 0.5, 0.0718], ["C", 0.3333, 0.8333, 0.0718], ["C", 0.1667, 1.0, 0.0718], ["C", 0.3333, 0.3333, 0.0718], ["C", 0.5, 0.6667, 0.0718], ["C", 0.5, 0.1667, 0.0718], ["C", 0.6667, 0.5, 0.0718], ["C", 0.8333, 0.8333, 0.0718], ["C", 0.6667, 1.0, 0.0718], ["C", 0.8333, 0.3333, 0.0718], ["C", 0.0, 0.6667, 0.0718], ["C", 0.0, 0.1667, 0.0718], ["Si", 0.1667, 0.5, 0.115], ["Si", 0.3333, 0.8333, 0.115], ["Si", 0.1667, 1.0, 0.115], ["Si", 0.3333, 0.3333, 0.115], ["Si", 0.5, 0.6667, 0.115], ["Si", 0.5, 0.1667, 0.115], ["Si", 0.6667, 0.5, 0.115], ["Si", 0.8333, 0.8333, 0.115], ["Si", 0.6667, 1.0, 0.115], ["Si", 0.8333, 0.3333, 0.115], ["Si", 0.0, 0.6667, 0.115], ["Si", 0.0, 0.1667, 0.115], ["C", 0.1667, 0.6667, 0.1294], ["C", 0.3333, 0.0, 0.1294], ["C", 0.1667, 0.1667, 0.1294], ["C", 0.3333, 0.5, 0.1294], ["C", 0.5, 0.8333, 0.1294], ["C", 0.5, 0.3333, 0.1294], ["C", 0.6667, 0.6667, 0.1294], ["C", 0.8333, 0.0, 0.1294], ["C", 0.6667, 0.1667, 0.1294], ["C", 0.8333, 0.5, 0.1294], ["C", 0.0, 0.8333, 0.1294], ["C", 0.0, 0.3333, 0.1294], ["Si", 0.1667, 0.6667, 0.1725], ["Si", 0.3333, 0.0, 0.1725], ["Si", 0.1667, 0.1667, 0.1725], ["Si", 0.3333, 0.5, 0.1725], ["Si", 0.5, 0.8333, 0.1725], ["Si", 0.5, 0.3333, 0.1725], ["Si", 0.6667, 0.6667, 0.1725], ["Si", 0.8333, 0.0, 0.1725], ["Si", 0.6667, 0.1667, 0.1725], ["Si", 0.8333, 0.5, 0.1725], ["Si", 0.0, 0.8333, 0.1725], ["Si", 0.0, 0.3333, 0.1725], ["C", 1.0, 0.5, 0.1868], ["C", 0.1667, 0.8333, 0.1868], ["C", 0.0, 0.0, 0.1868], ["C", 0.1667, 0.3333, 0.1868], ["C", 0.3333, 0.6667, 0.1868], ["C", 0.3333, 0.1667, 0.1868], ["C", 0.5, 0.5, 0.1868], ["C", 0.6667, 0.8333, 0.1868], ["C", 0.5, 1.0, 0.1868], ["C", 0.6667, 0.3333, 0.1868], ["C", 0.8333, 0.6667, 0.1868], ["C", 0.8333, 0.1667, 0.1868], ["Si", 1.0, 0.5, 0.23], ["Si", 0.1667, 0.8333, 0.23], ["Si", 0.0, 0.0, 0.23], ["Si", 0.1667, 0.3333, 0.23], ["Si", 0.3333, 0.6667, 0.23], ["Si", 0.3333, 0.1667, 0.23], ["Si", 0.5, 0.5, 0.23], ["Si", 0.6667, 0.8333, 0.23], ["Si", 0.5, 1.0, 0.23], ["Si", 0.6667, 0.3333, 0.23], ["Si", 0.8333, 0.6667, 0.23], ["Si", 0.8333, 0.1667, 0.23], ["C", 0.1667, 0.6667, 0.2444], ["C", 0.3333, 0.0, 0.2444], ["C", 0.1667, 0.1667, 0.2444], ["C", 0.3333, 0.5, 0.2444], ["C", 0.5, 0.8333, 0.2444], ["C", 0.5, 0.3333, 0.2444], ["C", 0.6667, 0.6667, 0.2444], ["C", 0.8333, 0.0, 0.2444], ["C", 0.6667, 0.1667, 0.2444], ["C", 0.8333, 0.5, 0.2444], ["C", 0.0, 0.8333, 0.2444], ["C", 0.0, 0.3333, 0.2444], ["H", 0.1667, 0.6667, 0.2689], ["H", 0.3333, 0.0, 0.2689], ["H", 0.1667, 0.1667, 0.2689], ["H", 0.3333, 0.5, 0.2689], ["H", 0.5, 0.8333, 0.2689], ["H", 0.5, 0.3333, 0.2689], ["H", 0.6667, 0.6667, 0.2689], ["H", 0.8333, 0.0, 0.2689], ["H", 0.6667, 0.1667, 0.2689], ["H", 0.8333, 0.5, 0.2689], ["H", 0.0, 0.8333, 0.2689], ["H", 0.0, 0.3333, 0.2689], ["Zr", 0.3312, 0.0255, 0.9276], ["O", 0.7724, 0.28, 0.9119], ["O", 0.6853, 0.337, 0.6613], ["O", 0.1756, 0.8374, 0.6647], ["Zr", 0.015, 0.9207, 0.8711], ["O", 0.4633, 0.4924, 0.664], ["O", 0.049, 0.8766, 0.7196], ["O", 0.6131, 0.2702, 0.8456], ["Zr", 0.818, 0.4803, 0.9276], ["Zr", 0.5477, 0.1869, 0.6946], ["Zr", 0.529, 0.8947, 0.8788], ["O", 0.6376, 0.4965, 0.9106], ["O", 0.3861, 0.1325, 0.7247], ["Al", 0.1904, 0.0366, 0.7941], ["Al", 0.3148, 0.4864, 0.6853], ["O", 0.1602, 0.9783, 0.8322], ["O", 0.3826, 0.499, 0.7232], ["O", 0.1322, 0.4603, 0.7076], ["Zr", 0.1519, 0.6696, 0.6923], ["O", 0.1638, 0.5386, 0.8353], ["O", 0.6877, 0.3857, 0.7149], ["O", 0.6418, 0.8268, 0.9631], ["O", 0.8682, 0.7998, 0.9082], ["O", 0.2434, 0.769, 0.7984], ["Al", 0.0954, 0.575, 0.8005], ["O", 0.6932, 0.0889, 0.8589], ["O", 0.0302, 0.6073, 0.915], ["O", 0.52, 0.7261, 0.9098], ["O", 0.033, 0.8795, 0.7811], ["O", 0.4617, 0.1748, 0.8992], ["O", 0.6812, 0.3178, 0.9616], ["O", 0.1858, 0.5253, 0.7689], ["Zr", 0.1652, 0.5368, 0.9365], ["O", 0.1682, 0.338, 0.6629], ["O", 0.5214, 0.5284, 0.9621], ["O", 0.2415, 0.1847, 0.7702], ["O", 0.6664, 0.8226, 0.6616], ["O", 0.5039, 0.4015, 0.765], ["O", 0.9281, 0.2643, 0.7398], ["Zr", 0.734, 0.4643, 0.759], ["Zr", 0.5698, 0.1098, 0.815], ["Al", 0.5481, 0.6316, 0.7374], ["Al", 0.4995, 0.845, 0.9405], ["O", 0.7183, 0.6505, 0.7314], ["O", 0.8331, 0.1506, 0.665], ["O", 0.165, 0.4842, 0.8928], ["Zr", 0.1664, 0.3559, 0.8555], ["O", 0.3406, 0.155, 0.9616], ["O", 0.3427, 0.6927, 0.9622], ["O", 0.1499, 0.8456, 0.9608], ["Zr", 0.5186, 0.3651, 0.8748], ["O", 0.9594, 0.5598, 0.7168], ["O", 0.4209, 0.9474, 0.8446], ["Al", 0.6933, 0.1516, 0.9417], ["O", 0.5219, 0.0075, 0.6648], ["O", 0.1518, 0.1925, 0.7149], ["O", 0.5661, 0.5146, 0.8401], ["Zr", 0.0369, 0.5705, 0.8685], ["O", 0.2766, 0.7696, 0.7275], ["Al", 0.0263, 0.4579, 0.742], ["Zr", 0.6515, 0.9401, 0.6932], ["O", 0.5512, 0.7962, 0.7273], ["O", 0.7795, 0.6465, 0.7861], ["O", 0.1303, 0.7919, 0.8679], ["O", 0.1348, 0.979, 0.9107], ["O", 0.7902, 0.1478, 0.8042], ["O", 0.3118, 0.6435, 0.6651], ["Zr", 0.1823, 0.0434, 0.6958], ["O", 0.8216, 0.4748, 0.8773], ["O", 0.9349, 0.4895, 0.7737], ["O", 0.3597, 0.1576, 0.6642], ["O", 0.9812, 0.5035, 0.6623], ["O", 0.8394, 0.6709, 0.9604], ["Zr", 0.6376, 0.6904, 0.8185], ["O", 0.8247, 0.6386, 0.6643], ["O", 0.3673, 0.8554, 0.9128], ["O", 0.3747, 0.0757, 0.7938], ["Al", 0.9333, 0.7437, 0.8093], ["O", 0.0276, 0.0257, 0.6644], ["Zr", 0.7522, 0.0721, 0.7599], ["O", 0.5415, 0.9554, 0.7786], ["Al", 0.8223, 0.495, 0.6848], ["O", 0.8409, 0.0041, 0.7185], ["O", 0.9846, 0.4912, 0.9633], ["O", 0.9995, 0.1093, 0.8545], ["Al", 0.8598, 0.1388, 0.8406], ["O", 0.7904, 0.9186, 0.7757], ["Al", 0.0011, 0.858, 0.9402], ["Zr", 0.0019, 0.2236, 0.6981], ["O", 0.3199, 0.3312, 0.8748], ["O", 0.9323, 0.3183, 0.8552], ["Al", 0.4326, 0.2067, 0.7631], ["O", 0.5094, 0.0076, 0.9626], ["O", 0.9928, 0.6323, 0.8237], ["O", 0.6253, 0.2528, 0.7738], ["O", 0.639, 0.0951, 0.7197], ["Al", 0.7581, 0.282, 0.8712], ["Zr", 0.6531, 0.6761, 0.9312], ["Zr", 0.8817, 0.8427, 0.7457], ["O", 0.8544, 0.7954, 0.8385], ["Al", 0.2392, 0.8613, 0.8341], ["O", 0.6407, 0.9986, 0.917], ["Zr", 0.3047, 0.4004, 0.7714], ["Zr", 0.3787, 0.7642, 0.7646], ["O", 0.5821, 0.8002, 0.8447], ["O", 0.8289, 0.1622, 0.9645], ["O", 0.243, 0.3614, 0.8134], ["O", 0.4838, 0.636, 0.7773], ["O", 0.9783, 0.9779, 0.9629], ["O", 0.1689, 0.3817, 0.9616]]}, "definitions": "The barrier for holes is the channel's valence edge less the insulator's, and that for electrons is the insulator's conduction edge less the channel's. By our own rule, the glass's valence edge passes over one filled level for every 20 anions, which in oxides usually puts it 0.2 to 0.7 eV under the highest, and with nitrogen can put it further. Its conduction edge passes over up to as many empty levels that are spread over fewer than ten atoms.", "run_times": ["r²SCAN and HSE06 on the channel's crystal (8 atoms): 8 s on 16 vCPUs (Intel Xeon).", "melt, quench and vibrations of the glass with PET-MAD, 6 runs (112 atoms): 2,454 to 3,212 s each on 4 vCPUs (AMD EPYC).", "r²SCAN relaxation of the glass in the DFT code, 6 runs (112 atoms): 98 to 473 s each on 16 vCPUs (AMD EPYC, Intel Xeon).", "levels of the glass in the DFT code, once with HSE06 and twice with dielectric-dependent PBE0, 6 runs (112 atoms): 279 to 484 s each on 16 vCPUs (AMD EPYC, Intel Xeon).", "melt and quench of the insulator on the channel with PET-MAD, 10 runs (278 atoms): 1,175 to 3,281 s each on 16 vCPUs (AMD EPYC, Intel Xeon).", "r²SCAN relaxation of the stack in the DFT code, 10 runs (374 atoms): 157 to 358 s each on 16 vCPUs (AMD EPYC, Intel Xeon)."]}